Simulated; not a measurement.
{"formula": "Cr2AlC", "space_group": "P6_3/mmc", "property": "the elastic constants, and the bulk, shear and Young's moduli", "method": {"name": "small strains, starting from the crystal as relaxed in optB86b-vdW", "program": "VASP 6.6.1", "run_in": "optB86b-vdW", "as_run": ["VASP strained the relaxed crystal, in optB86b-vdW."], "in_general": "The cell is strained slightly along each independent direction, its atoms are relaxed, and the elastic constants are read from the stresses, in the ground state's own method and magnetic order. The moduli are Hill's means for a dense polycrystal at 0 K. They say how a perfect crystal gives at first, and nothing of when it yields or breaks. Our DFT code, VASP or ABINIT gives the forces and stresses, and our own scripts fit the constants to them. Outside our DFT code they also relax the atoms, and they correct VASP's stress for its cutoff."}, "notes": ["VASP strained the relaxed crystal, in optB86b-vdW."], "structure": {"cell": {"a": 2.834, "c": 12.652}, "sites": [["Cr", "4f", "1/3", "2/3", 0.5849], ["Al", "2c", "1/3", "2/3", 0.25], ["C", "2a", 0, 0, 0]], "relaxed_in": "optB86b-vdW", "starting_structure": "a calculated one from the Materials Project"}, "values": {"bulk_modulus_in_GPa": 181, "shear_modulus_in_GPa": 135, "Young's_modulus_in_GPa": 324}, "notes_on_the_results": {"notes": ["Elastic constants in GPa (atoms relaxed under strains of about 2%, x along a and y in the plane of a and b, averaged over magnetic domains): C₁₁ = 355, C₁₂ = 71.7, C₁₃ = 105, C₃₃ = 358, C₄₄ = 136.", "A polycrystal, by Hill's mean: bulk modulus 181 GPa, shear modulus 135 GPa, Young's modulus 324 GPa, Poisson's ratio 0.20."]}, "run_times": {"this_calculation": ["The learned potential PET-OMat, finite-difference Hessian to precondition DFT's relaxation, 7 runs (16 atoms): 10 to 15 s each on 4 vCPUs (Intel Xeon), summing to 83 s.", "VASP, optB86b-vdW relaxation in a fixed cell for the elastic constants, 7 runs (16 atoms, 1,200 k-points, spin-polarised): from 15 min (2 steps) to 85 min (3 steps) on 32 vCPUs, summing to 7.6 h.", "Together these used 242 vCPU-hours."]}}